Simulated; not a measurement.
{"series": "Ions by the loss of OH2 from Ga(OH2)X3, in the gas", "what_changes": "the ligand X", "about": "These values are gathered from the members' own records, and the series may have further members that aren't given here. A pair of members is compared in the methods that have both. The methods disagree on it if two put it in opposite orders, each by more than any stated margin, and it's otherwise too close to tell if one is within that margin. Signs are counted likewise. A percentage is null where the mean size is within the margin. Agreement between methods doesn't show that they're right.", "quantities": [{"quantity": "the threshold at 0 K of dissociative ionisation, in eV", "methods_and_checks": ["A threshold is the least energy that an electron has to bring for the parts at rest, with no barrier or resonance calculated, and a negative one means that the step gives out energy. Single points in PySCF, in a triple-zeta basis with diffuse functions (quadruple zeta for CCSD(T)), on ωB97X-D3(BJ) structures, with a shared spin–orbit shift and, unless the value is vertical, zero-point energy. A member may never have been made. Each ion has the lowest form that any start reached. Other isomers weren't searched for, and may lie lower. The check that follows covers only the members that are marked as within it. On 16 measured thresholds of dissociative ionisation (of halomethanes, three hydrides and three carbonyls), ωB97M-V is off by a mean of 0.25 eV (2.1%), which passes the limit of 3% that was set beforehand, as do its trends."], "members": [{"member": "e⁻ + GaH3(OH2) → GaH3⁺ (as loosely held pieces) + H2O + 2 e⁻ (X = H)", "note": "GaH3⁺ has 1 stretched or broken Ga–H bond (2.17 Å). Without the long bond, its pieces are GaH2 (Hirshfeld charge +0.82) and H (Hirshfeld charge +0.18). So this value isn't comparable with an intact ion's.", "ωB97M-V": 10.7, "PBE0-D3(BJ)": 10.55, "r²SCAN-D4": 10.67, "B2GP-PLYP-D3(BJ)": 10.59, "CCSD(T)": 10.75}, {"member": "e⁻ + GaMe3(OH2) → GaMe3⁺ + H2O + 2 e⁻ (X = Me)", "ωB97M-V": 8.96, "PBE0-D3(BJ)": 8.8, "r²SCAN-D4": 8.76, "B2GP-PLYP-D3(BJ)": 8.9, "CCSD(T)": 9.05}], "agreement": {"margin": 0.05, "all methods": {"on_each_member's_sign": {"agree": 2, "disagree": 0}, "on_each_pair's_order": {"agree": 1, "disagree": 0}}, "PBE0-D3(BJ) against ωB97M-V": {"on_each_member's_sign": {"agree": 2, "disagree": 0}, "on_each_pair's_order": {"agree": 1, "disagree": 0}, "mean_difference": -0.155, "mean_absolute_difference_as_percent_of_the_mean_size": 1.6, "mean_absolute_difference_in_changes_between_members_as_percent_of_their_mean_size": 0.6}, "r²SCAN-D4 against ωB97M-V": {"on_each_member's_sign": {"agree": 2, "disagree": 0}, "on_each_pair's_order": {"agree": 1, "disagree": 0}, "mean_difference": -0.115, "mean_absolute_difference_as_percent_of_the_mean_size": 1.2, "mean_absolute_difference_in_changes_between_members_as_percent_of_their_mean_size": 9.8}, "B2GP-PLYP-D3(BJ) against ωB97M-V": {"on_each_member's_sign": {"agree": 2, "disagree": 0}, "on_each_pair's_order": {"agree": 1, "disagree": 0}, "mean_difference": -0.085, "mean_absolute_difference_as_percent_of_the_mean_size": 0.9, "mean_absolute_difference_in_changes_between_members_as_percent_of_their_mean_size": 2.9}, "CCSD(T) against ωB97M-V": {"on_each_member's_sign": {"agree": 2, "disagree": 0}, "on_each_pair's_order": {"agree": 1, "disagree": 0}, "mean_difference": 0.07, "mean_absolute_difference_as_percent_of_the_mean_size": 0.7, "mean_absolute_difference_in_changes_between_members_as_percent_of_their_mean_size": 2.3}}}, {"quantity": "the threshold at 0 K of dissociative attachment, with the electron on what remains, in eV", "methods_and_checks": ["A threshold is the least energy that an electron has to bring for the parts at rest, with no barrier or resonance calculated, and a negative one means that the step gives out energy. Single points in PySCF, in a triple-zeta basis with diffuse functions (quadruple zeta for CCSD(T)), on ωB97X-D3(BJ) structures, with a shared spin–orbit shift and, unless the value is vertical, zero-point energy. A member may never have been made. Each ion has the lowest form that any start reached. Other isomers weren't searched for, and may lie lower. Thresholds of attachment aren't checked against measurements."], "members": [{"member": "e⁻ + GaH3(OH2) → GaH3⁻ + H2O (X = H)", "ωB97M-V": 0.21, "PBE0-D3(BJ)": 0.1, "r²SCAN-D4": 0.06, "B2GP-PLYP-D3(BJ)": 0.24, "CCSD(T)": 0.16}, {"member": "e⁻ + GaMe3(OH2) → GaMe3⁻ + H2O (X = Me)", "ωB97M-V": 0.58, "PBE0-D3(BJ)": 0.48, "r²SCAN-D4": 0.46, "B2GP-PLYP-D3(BJ)": 0.56, "CCSD(T)": 0.5}], "agreement": {"margin": 0.05, "all methods": {"on_each_member's_sign": {"agree": 2, "disagree": 0}, "on_each_pair's_order": {"agree": 1, "disagree": 0}}, "PBE0-D3(BJ) against ωB97M-V": {"on_each_member's_sign": {"agree": 2, "disagree": 0}, "on_each_pair's_order": {"agree": 1, "disagree": 0}, "mean_difference": -0.105, "mean_absolute_difference_as_percent_of_the_mean_size": 26.6, "mean_absolute_difference_in_changes_between_members_as_percent_of_their_mean_size": 2.7}, "r²SCAN-D4 against ωB97M-V": {"on_each_member's_sign": {"agree": 2, "disagree": 0}, "on_each_pair's_order": {"agree": 1, "disagree": 0}, "mean_difference": -0.135, "mean_absolute_difference_as_percent_of_the_mean_size": 34.2, "mean_absolute_difference_in_changes_between_members_as_percent_of_their_mean_size": 8.1}, "B2GP-PLYP-D3(BJ) against ωB97M-V": {"on_each_member's_sign": {"agree": 2, "disagree": 0}, "on_each_pair's_order": {"agree": 1, "disagree": 0}, "mean_difference": 0.005, "mean_absolute_difference_as_percent_of_the_mean_size": 6.3, "mean_absolute_difference_in_changes_between_members_as_percent_of_their_mean_size": 13.5}, "CCSD(T) against ωB97M-V": {"on_each_member's_sign": {"agree": 2, "disagree": 0}, "on_each_pair's_order": {"agree": 1, "disagree": 0}, "mean_difference": -0.065, "mean_absolute_difference_as_percent_of_the_mean_size": 16.5, "mean_absolute_difference_in_changes_between_members_as_percent_of_their_mean_size": 8.1}}}]}